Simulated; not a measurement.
{"formula": "Mg2VF6", "space_group": "P4_2/mnm", "property": "lattice thermal conductivity", "of": {"temperature_K": 600}, "method": {"name": "the phonons' Boltzmann equation with three-phonon, four-phonon and isotope scattering but none by spins, and wave-like tunnelling between branches, on forces from r²SCAN+U", "program": "The DFT code, phono3py 4.13 and FourPhonon 1.3, with our own scripts for the force constants", "known_error": "In our test of r²SCAN near 300 K on 44 crystals that are bonded in three dimensions, it lay typically 13% above single crystals' measured values and 50% above polycrystals', and one in ten was off by a factor of 2. None of those was a metal or a magnet, or held hydrogen."}, "notes": ["The crystal is taken as perfectly ordered, and any mixing of its elements on one kind of site, as in a solid solution, would usually lower the conductivity, and greatly if their masses differ widely.", "The conductivity is a mean over directions, for the perfect lattice as it is at 0 K, whether or not that survives to this temperature.", "The force constants were fitted to the forces in 66 randomly displaced supercells, with Born charges found by perturbation theory with PBEsol+U, on the crystal as relaxed in that, with a U of 2.4 eV on V.", "The forces are those of the ferromagnetic state that was calculated, at 0 K. Heat that the spins carry is left out, and so is their scattering of phonons. That scattering would lower the lattice's part, above all where the spins are disordered. In our test at 300 K, MnF₂, MnO and MnTe, and NiO and Fe₂O₃ with a U, came out at 0.7 to 1.4 times their measured conductivities, but Cr₂O₃ at 3.4 times.", "The strongest bonds set the cubic forces' share, which says little of a loosely held atom.", "The carriers' medians are weighted by the heat that each mode carries, and that of the free path needn't be the product of the other two. These medians follow whichever modes still carry the heat, so more scattering can raise them.", "Branches are counted from the lowest at each wavevector.", "The phonons' mesh has 405 wavevectors, and a listed mode's share of the heat is that of all its equivalent wavevectors together. The modes nearest Γ also stand for the longer waves that the mesh misses, so their shares, and those of the lowest frequencies, depend on the mesh. The four-phonon rates are sampled at random, so the lifetime and share of a mode that is scattered mostly that way can be far off.", "Tunnelling between branches is in the conductivity, and is left out of the shares of the heat and of the medians.", "An element's sites are numbered in the order in which the structure lists them.", "The heat capacity and the diffusivity too are the vibrations' alone.", "Wavevectors q are in the reciprocal axes of the conventional cell.", "The remaining notes are on the crystal's structure and ground state.", "In our tests on five chlorides and bromides, the gap in r²SCAN with a U was up to 1.5 eV too narrow. We have tested no fluoride, whose gap may be several eV too narrow.", "r²SCAN+U can choose the wrong magnetic order, or give one to a crystal that really has none."], "caution": "The crystal's structure or ground state is in some doubt; see the notes after the results.", "structure": {"cell": {"a": 4.692, "c": 9.321}, "sites": [["Mg", "4e", 0, 0, 0.3332], ["V", "2a", 0, 0, 0], ["F", "4f", 0.3116, 0.3116, 0], ["F", "8j", 0.2996, 0.2996, 0.3265]], "relaxed_in": "r²SCAN+U (U = 1 eV on V)", "starting_structure": "a calculated one from the Alexandria database"}, "values": {"conductivity_W_per_m_K": 6.7, "conductivity_by_axis_W_per_m_K": {"a": 5.9, "b": 5.9, "c": 8.2}, "isotopically_pure_conductivity_W_per_m_K": 6.7, "conductivity_in_100_nm_grains_W_per_m_K": 5.7, "conductivity_by_axis_within_one_100_nm_grain_W_per_m_K": {"a": 5.1, "b": 5.1, "c": 6.9}, "frequency_below_which_heat_is_carried_in_100_nm_grains_cm-1": {"50%": 119, "90%": 277}, "percent_of_heat_by_the_lowest_three_branches_in_100_nm_grains": 45, "lattice_thermal_diffusivity_mm2_per_s": 1.9, "isochoric_heat_capacity_MJ_per_m3_K": 3.44, "heat_carriers": {"median_free_path_nm": 10, "median_speed_km_per_s": 3.4, "median_lifetime_ps": 2.6, "percent_of_heat_capacity_that_carries_half_the_heat": 2.3}, "frequency_below_which_heat_is_carried_cm-1": {"50%": 109, "90%": 264}, "percent_of_heat_by_frequency_cm-1": {"0 to 50": 15, "50 to 100": 30, "100 to 150": 22, "150 to 200": 12, "200 to 250": 8, "250 to 300": 5, "300 to 350": 3, "over 350": 5}, "percent_of_heat_by_branch": {"1": 25, "2": 14, "3": 13, "4": 5, "5": 3, "6": 3, "7 to 54": 38}, "modes_that_carry_the_most_heat": [{"branch": 3, "at": "q = (1/9, 0, 1/5)", "equivalent_wavevectors": 8, "frequency_cm-1": 72, "speed_km_per_s": 6.7, "lifetime_ps": 6.8, "percent_of_heat": 3.4}, {"branch": 3, "at": "q = (1/9, 0, 0)", "equivalent_wavevectors": 4, "frequency_cm-1": 49, "speed_km_per_s": 6.0, "lifetime_ps": 11, "percent_of_heat": 2.6}, {"branch": 1, "at": "q = (1/9, 0, 1/5)", "equivalent_wavevectors": 8, "frequency_cm-1": 39, "speed_km_per_s": 3.6, "lifetime_ps": 17, "percent_of_heat": 2.5}, {"branch": 3, "at": "q = (0, 0, 1/5)", "equivalent_wavevectors": 2, "frequency_cm-1": 54, "speed_km_per_s": 7.5, "lifetime_ps": 14, "percent_of_heat": 2.4}, {"branch": 1, "at": "q = (1/9, 0, 0)", "equivalent_wavevectors": 4, "frequency_cm-1": 28, "speed_km_per_s": 3.6, "lifetime_ps": 26, "percent_of_heat": 2.3}, {"branch": 1, "at": "q = (2/9, 1/9, 1/5)", "equivalent_wavevectors": 16, "frequency_cm-1": 60, "speed_km_per_s": 4.1, "lifetime_ps": 6.2, "percent_of_heat": 1.7}, {"branch": 1, "at": "q = (2/9, 1/9, 0)", "equivalent_wavevectors": 8, "frequency_cm-1": 58, "speed_km_per_s": 5.6, "lifetime_ps": 6.0, "percent_of_heat": 1.6}, {"branch": 7, "at": "q = (1/9, 0, 2/5)", "equivalent_wavevectors": 8, "frequency_cm-1": 118, "speed_km_per_s": 6.9, "lifetime_ps": 3.7, "percent_of_heat": 1.5}], "heat_capacity_weighted_anharmonic_linewidth_percent_of_frequency": 3.1, "cubic_forces_at_classical_thermal_displacements_percent_of_harmonic": 27, "four_phonon_percent_of_heat_carrying_phonons_scattering": 16, "tunnelling_percent_of_conductivity": 14}, "ground_state": {"method": "r²SCAN+U", "program": "dft", "energy_above_hull_meV_per_atom": 4, "magnetic_order": "ferromagnetic", "kind_of_order_is_decided_in_this_method": false}, "notes_on_the_results": {"notes": ["The conductivity would be 17% higher without four-phonon scattering, and unchanged in the relaxation-time approximation.", "Our own correction for the longest sound waves, which phono3py's mesh samples poorly, gives 8% of the conductivity.", "The grains' walls are taken to scatter every phonon. The conductivity in grains includes 0.95 W/(m K) of tunnelling, which was calculated again with the walls' scattering added to the modes' widths. The values by axis within one grain include tunnelling.", "Tunnelling isn't calculated again for the mean values without four-phonon scattering and with one isotope of each element, but is held at 0.95 W/(m K).", "By the fitted force constants, the lowest optical mode at Γ is 74 cm⁻¹, moving the atoms mostly perpendicular to c, with 100% of its kinetic energy on F (68% on F2 and 32% on F1); and the lowest mode of the waves that double the cell, at Z, is 60 cm⁻¹, moving the atoms mostly perpendicular to c, with 54% of its kinetic energy on F (39% on F2 and 15% on F1), 23% on V and 23% on Mg. A mode can be low because its atoms are heavy, so these shares needn't show which atom is held most loosely.", "A separate calculation of its harmonic spectrum, by frozen waves, found no imaginary mode at its own wavevectors.", "The remaining notes are on the crystal's structure and ground state.", "The magnetic order is undecided, since the lowest states are too close to rank with confidence.", "The gap depends on the order: in r²SCAN+U and on the same k-points, another state, with opposed spins and no net moment, has a gap that is 0.16 eV wider."]}, "run_times": {"this_property": ["Drawing of randomly displaced supercells: 2 s on 4 vCPUs (AMD EPYC).", "r²SCAN+U single point, 70 runs (spin-polarised): from 11 s (54 atoms, 2×2×2 k-mesh) to 60 s (90 atoms, 2×2×2 k-mesh) on 16 vCPUs (AMD EPYC), summing to 26 min.", "PBEsol+U single point, 2 runs (18 atoms, spin-polarised): 12 s (75 k-points) and 20 s (192 k-points) on 4 vCPUs (AMD EPYC).", "PBEsol+U relaxation (18 atoms, 75 k-points, spin-polarised, 5 steps): 24 s on 4 vCPUs (AMD EPYC).", "PBEsol+U single point with band energies (18 atoms, 192 k-points, bands at 58 k-points, spin-polarised): 8 s on 16 vCPUs (AMD EPYC).", "PBEsol+U single point with band energies (18 atoms, 192 k-points, bands at 3 k-points, spin-polarised): 20 s on 4 vCPUs (AMD EPYC).", "PBEsol+U DFPT permittivity and Born charges with their ground state (18 atoms, 64 k-points, further k-points of its own for the field's response, spin-polarised): 25 s on 16 vCPUs (AMD EPYC).", "phono3py and FourPhonon, phonon Boltzmann transport with three-phonon scattering and randomly sampled four-phonon processes, after a fit of force constants to given forces (18 atoms, 405 three-phonon q-points): 2.8 min on 16 vCPUs (AMD EPYC).", "Together these used 7.9 vCPU-hours."]}}